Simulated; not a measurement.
{"formula": "Cu2MgO4", "space_group": "I4_1/amd", "property": "dielectric response", "method": {"name": "r²SCAN perturbation theory, at 0 K", "program": "dft", "known_error": "In our tests against measurements, in r²SCAN, electronic permittivities over 5, in transition metals' compounds, were typically 16% too high (12 crystals), and static ones under 20 in those compounds were 13% off (10, mostly measured at room temperature)."}, "notes": ["In our tests on crystals that have gaps under 1.5 eV and no Pb or Bi, the electronic permittivity was up to 40% off.", "Our six compounds of Cu had electronic permittivities 15 to 38% too high.", "The indices and the reflectance, at normal incidence, hold well below the gap and above the vibrations, and the polarisability is by Clausius and Mossotti's relation. A single permittivity is a mean over directions, and the single index and the reflectance follow from the mean electronic permittivity. The principal indices are listed lowest first, and the birefringence is their spread.", "Tensors have x along a and y in the plane of a and b, and a Born tensor is that of the atom at its site's listed position, with a row for each direction of the field.", "The listed frequencies are harmonic, at Γ and transverse, with each degenerate set given once. Stability away from Γ wasn't calculated.", "The remaining notes are on the crystal's structure and ground state.", "In our tests on oxides and fluorides of Cu or Ag that is beyond divalent, the gap in r²SCAN was typically 45 to 65% narrower than HSE06's, which may itself be too wide."], "caution": "Some of these results are doubtful; see the notes after them.", "structure": {"origin_choice": 2, "cell": {"a": 5.409, "c": 10.755}, "sites": [["Cu", "8c", 0, 0, 0], ["Mg", "4b", 0, 0.25, 0.375], ["O", "16h", 0, 0.0241, 0.7466]], "relaxed_in": "r²SCAN", "starting_structure": "a calculated one from the Materials Project"}, "values": {"static_permittivity": 9.17, "electronic_permittivity": 5.73, "ionic_permittivity": 3.44, "refractive_index": 2.39, "principal_refractive_indices": [1.87, 2.618, 2.618], "birefringence": 0.748, "reflectance_below_the_gap": 0.169, "electronic_polarisability_Å3_per_formula_unit": 11.5, "static_permittivity_tensor": [[11.0, 0, 0], [0, 11.0, 0], [0, 0, 5.5]], "electronic_permittivity_tensor": [[6.85, 0, 0], [0, 6.85, 0], [0, 0, 3.5]], "born_charges_e": [{"site": "Cu", "mean": 2.07, "tensor": [[0.93, 0, 0], [0, 4.12, 0.01], [0, 0.01, 1.15]]}, {"site": "Mg", "mean": 2.3, "tensor": [[2.45, 0, 0], [0, 2.45, 0], [0, 0, 1.99]]}, {"site": "O", "mean": -1.61, "tensor": [[-2.45, 0, 0], [0, -1.31, -0.3], [0, -0.11, -1.07]]}], "infrared_active_frequencies_cm-1": [80, 169, 245, 245, 347, 403, 445, 619, 689, 708], "permittivity_that_each_adds": [0.57, 0.08, 0.44, 0.07, 0.34, 0.33, 0.23, 1.17, 0.03, 0.18], "other_optical_frequencies_cm-1": [149, 169, 184, 248, 255, 275, 310, 380, 419, 430, 487, 487, 562, 600, 601, 617, 689, 690, 696], "highest_polar_longitudinal_frequency_cm-1": 744}, "ground_state": {"method": "r²SCAN", "program": "dft", "energy_above_hull_meV_per_atom": 46, "magnetic_order": "none"}, "notes_on_the_results": {"notes": ["The k-mesh may be coarse for the vibrations. It wasn't refined further, since a small error in their forces would change the static permittivity by under 4%.", "The least direct gap is only 1.08 eV in r²SCAN, whose gaps are usually too narrow, so the electronic permittivity and the figures that grow with it may be too large. In our tests r²SCAN's ε∞ was 7% above measurement in GaAs, but 29% in Cu₂O, whose band edge has d states.", "Of the 3.44 that the ions add to the mean permittivity, 1.17 comes from the vibration at 619 cm⁻¹ (kinetic energy 68% O and 32% Cu), 0.57 from that at 80 cm⁻¹ (63% Cu and 29% O) and 0.44 from that at 245 cm⁻¹ (64% O and 30% Mg). The polar vibrations' mean frequency, weighted by what each adds and taken over inverse squares, is 178 cm⁻¹.", "The lowest optical vibration's kinetic energy is 63% Cu and 29% O, and the highest one's 73% O and 26% Cu.", "The structure's symmetry forbids piezoelectricity.", "The remaining notes are on the crystal's structure and ground state.", "Another structure of this formula, one from the Materials Project in space group I4_1/a, lies 35 meV per atom below the crystal."]}, "run_times": {"this_property": ["r²SCAN DFPT Γ-point phonons, permittivity and Born charges with their ground state (14 atoms, 147 k-points, further k-points of its own for the field's response): 28 s on 16 vCPUs (AMD EPYC)."]}}